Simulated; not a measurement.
{"conductor": "HfN (rock salt)", "boundary": "Σ5 (001) twist boundary", "disorientation_deg": 36.9, "series": ["The resistance of grain boundaries in HfN (rock salt): twist on (001)", "The resistance of the Σ5 (001) twist boundary in cubic conductors"], "method": "Landauer transmission at zero bias between two semi-infinite perfect crystals, from plane-wave PAW DFT in our DFT code, in r²SCAN, PBEsol and LAK (the meta-GGA of Lebeda, Aschebrock and Kümmel), all on one structure. The junction's potential comes from a slab of 228 atoms, with about 15 Å or more of each crystal, k-points that span 57 Å or more, Fermi–Dirac occupations at 300 K and no search for lower electronic states. Each crystal's potential comes from a bulk run of its own. The plane waves fade out smoothly around 510 eV in r²SCAN, 480 eV in PBEsol and 570 eV in LAK. The conductance per area, G, is averaged over the electrons' energies at 300 K, with the atoms at rest, and is summed over 438 inequivalent k-points in r²SCAN, which the program refined. With G₁ and G₂ the perfect crystals' ballistic conductances, the specific resistance is 1/G − (1/G₁ + 1/G₂)/2, a formula that takes the arriving electrons' directions to be randomised. 1 fΩ m² is 10⁻¹⁵ Ω m². In r²SCAN, PBEsol and LAK we left out the program's second self-consistent run, at 300 K and on refined k-points.", "structure_found_by": "The clean boundary is flat, ordered and at 0 K. 1,371 trials on interatomic potentials, ranked by the learned potential PET-MAD, proposed its forms, at the crystal's own composition. r²SCAN relaxed the best in a periodic bicrystal, whose boundaries are about 14 Å apart, and this is the lowest that ended soundly, or the simplest that ties with it. It was then set between two perfect crystals at r²SCAN's lattice, which were held at the offset of that bicrystal's grains, and r²SCAN relaxed the 20 Å between them again, in a slab with about 7 Å or more of each.", "tests": "On 15 ordered grain boundaries in 11 conductors, 25 Å of each crystal in the slab changed the resistance by at most 0.5%. Relaxing a region about 10 Å thicker around each of those boundaries changed its resistance by at most 2%. As a second code, SIESTA with TBtrans repeated 200 of our smaller ordered boundaries in PBEsol, on the same structures and by the same formula. Of those, 95 had a guest, and 183 were drawn at random. It gave no result on 2 more. Our DFT code's whole resistance differed from SIESTA's by a median 1.3%, and by at most 20%.", "lab_check": "We found no usable measurement of the resistance of a boundary or fault in such a compound. On elemental metals' clean boundaries this method missed its lab check, as in earlier studies, since real polycrystals resisted up to several times as much.", "doubts": ["Some of these results are doubtful; see the notes after them."], "results": {"r²SCAN": {"specific_resistance_fOhm_m2": 1.31, "conductance_per_fOhm_m2": 0.4447, "perfect_crystal's_ballistic_conductance_per_fOhm_m2": 1.07, "percent_of_channels_reflected": 58.4, "percent_that_must_reflect_for_want_of_a_channel_at_the_same_wavevector_of_this_cell": 3.0, "program's_estimate_of_the_k_sum's_error_in_the_conductance_percent": 0.6}, "PBEsol": {"specific_resistance_fOhm_m2": 1.29, "conductance_per_fOhm_m2": 0.449, "perfect_crystal's_ballistic_conductance_per_fOhm_m2": 1.07, "percent_of_channels_reflected": 57.9, "percent_that_must_reflect_for_want_of_a_channel_at_the_same_wavevector_of_this_cell": 3.0, "program's_estimate_of_the_k_sum's_error_in_the_conductance_percent": 0.7}, "LAK": {"specific_resistance_fOhm_m2": 1.32, "conductance_per_fOhm_m2": 0.443, "perfect_crystal's_ballistic_conductance_per_fOhm_m2": 1.06, "percent_of_channels_reflected": 58.4, "percent_that_must_reflect_for_want_of_a_channel_at_the_same_wavevector_of_this_cell": 3.0, "program's_estimate_of_the_k_sum's_error_in_the_conductance_percent": 0.6}, "PBEsol+SOC": {"no_result": "It ran out of memory."}}, "range_across_methods_as_percent_of_their_mean": 2.2, "resistivity_that_one_such_boundary_across_a_line_every_10_nm_would_add_uOhm_cm": {"r²SCAN": 13.1, "PBEsol": 12.9, "LAK": 13.2}, "copper_calculated_likewise": {"boundary": "Σ5 (210)[001] symmetric tilt boundary", "specific_resistance_fOhm_m2": {"r²SCAN": 0.142, "PBEsol": 0.14, "LAK": 0.146}, "this_boundary's_over_that": {"r²SCAN": 9.2, "PBEsol": 9.2, "LAK": 9.0}}, "the_boundary": {"about": "In r²SCAN, for the clean boundary in the periodic bicrystal. A bond joins unlike atoms within 2.83 Å. An atom is disturbed if its neighbours lie, as a root mean square, over a tenth of the shortest bond from their places in either grain.", "lattice_constants_A": [4.525, 4.525, 4.525], "energy_J_m2": 2.054, "excess_volume_A3_per_A2": 0.58, "repeat's_area_A2": 51.2, "the_boundary's_plane_is": "no mirror or glide plane", "disturbed_atoms_per_nm2": 54.7, "net_bonds_missing_per_nm2": 11.7, "shortest_distances_A": {"bicrystal": {"Hf–Hf": 2.96, "Hf–N": 2.07, "N–N": 2.85}, "bulk": {"Hf–Hf": 3.2, "Hf–N": 2.26, "N–N": 3.2}}}, "its_electrons": {"method": "r²SCAN", "percent_reflected_at_0.15_eV_below_the_Fermi_level_at_it_and_0.15_eV_above": [58, 58, 59], "least_and_most_Bader_charge_e": {"between_the_crystals": {"N": [-2.03, -1.88], "Hf": [1.6, 2.09]}, "in_the_lower_crystal": {"N": -2.02, "Hf": 2.03}}}, "structure": {"repeat_in_the_plane_A": [[7.1552, 0.0, 0.0], [0.0, 7.1552, 0.0]], "lower_crystal": {"fills_the_heights_below_A": 3.636, "vectors_A": [[-1.431, 2.8621, 0.0], [-2.8621, -1.431, 0.0], [2.1466, -0.7155, 2.2627]], "atoms_A": [["Hf", 2.147, 6.44, 7.03], ["N", 5.009, 7.871, 9.293]]}, "atoms_between_A": [["N", 0.715, 2.147, 4.77], ["N", 5.008, 0.715, 4.747], ["N", 2.147, 6.439, 4.747], ["N", 6.439, 5.01, 4.747], ["N", 3.578, 3.578, 4.747], ["Hf", 0.002, 0.001, 4.78], ["Hf", 4.293, 5.724, 4.773], ["Hf", 1.429, 4.292, 4.78], ["Hf", 5.725, 2.86, 4.78], ["Hf", 2.861, 1.434, 4.78], ["Hf", 6.445, 5.006, 7.002], ["N", 4.293, 5.724, 7.02], ["Hf", 2.141, 6.443, 7.002], ["N", 5.723, 2.863, 7.048], ["N", -0.001, -0.001, 7.048], ["Hf", 3.574, 3.572, 7.002], ["N", 1.432, 4.294, 7.048], ["Hf", 5.012, 0.721, 7.002], ["N", 2.863, 1.43, 7.048], ["Hf", 0.715, 2.147, 7.054], ["Hf", 4.293, 5.724, 9.277], ["N", 6.44, 5.007, 9.3], ["N", 3.575, 3.577, 9.3], ["N", 2.146, 6.442, 9.3], ["N", 5.011, 0.716, 9.3], ["Hf", 1.454, 4.307, 9.308], ["Hf", 7.132, 7.142, 9.308], ["Hf", 5.711, 2.886, 9.308], ["Hf", 2.876, 1.408, 9.308], ["N", 0.715, 2.147, 9.324], ["N", 4.293, 5.724, 11.389], ["Hf", 0.715, 2.147, 11.469], ["Hf", 5.056, 0.73, 11.586], ["Hf", 3.531, 3.564, 11.586], ["Hf", 2.132, 6.487, 11.586], ["Hf", 6.454, 4.962, 11.586], ["N", 1.449, 4.306, 11.574], ["N", 5.711, 2.88, 11.574], ["N", 7.138, 7.143, 11.574], ["N", 2.875, 1.414, 11.574], ["N", 5.516, 1.266, 13.913], ["N", 6.991, 4.502, 13.913], ["N", 3.071, 3.027, 13.913], ["N", 1.596, 6.947, 13.913], ["Hf", 5.263, 3.36, 13.969], ["Hf", 6.657, 6.693, 13.969], ["Hf", 1.93, 4.755, 13.969], ["Hf", 3.324, 0.933, 13.969], ["Hf", 0.008, 4.264, 16.165], ["Hf", 5.754, 1.438, 16.165], ["Hf", 1.424, 0.029, 16.165], ["Hf", 2.834, 2.854, 16.165], ["N", 6.433, 6.425, 16.218], ["N", 3.592, 0.708, 16.217], ["N", 4.995, 3.585, 16.217], ["N", 2.154, 5.022, 16.217], ["Hf", 4.294, 5.724, 16.235], ["N", 0.716, 2.146, 16.319], ["N", 4.294, 5.723, 18.462], ["Hf", 2.141, 4.992, 18.447], ["Hf", 3.562, 0.722, 18.447], ["Hf", 6.447, 6.455, 18.447], ["N", 2.861, 2.866, 18.476], ["N", -0.004, 4.291, 18.476], ["N", 5.727, 1.425, 18.476], ["Hf", 5.025, 3.57, 18.447], ["N", 1.437, 0.001, 18.476], ["Hf", 0.716, 2.146, 18.518], ["Hf", 4.294, 5.723, 20.742], ["N", 5.01, 3.576, 20.711], ["N", 3.578, 0.715, 20.711], ["N", 2.147, 5.007, 20.711], ["N", 6.442, 6.439, 20.711], ["Hf", 2.867, 2.861, 20.772], ["Hf", 5.721, 1.429, 20.773], ["Hf", 0.001, 4.296, 20.773], ["N", 0.717, 2.145, 20.736], ["Hf", 1.433, -0.005, 20.773], ["N", 5.726, 1.431, 23.029], ["N", 4.295, 5.722, 23.014], ["N", 2.863, 2.859, 23.029], ["N", 1.431, -0.001, 23.029], ["N", 0.003, 4.291, 23.029], ["Hf", 6.438, 6.431, 22.986], ["Hf", 5.003, 3.579, 22.986], ["Hf", 3.586, 0.71, 22.986], ["Hf", 2.151, 5.014, 22.986], ["Hf", 0.717, 2.145, 22.98]], "upper_crystal": {"fills_the_heights_above_A": 24.133, "vectors_A": [[-2.8621, 1.431, 0.0], [-1.431, -2.8621, 0.0], [2.1466, 0.7155, 2.2627]], "atoms_A": [["Hf", 2.148, -2.149, 18.476], ["N", 3.579, 0.713, 20.739]]}}, "notes_on_the_results": {"doubts": ["In the transmission's longer slab r²SCAN leaves a force of 0.14 eV/Å on a relaxed atom."]}, "run_times": ["r²SCAN relaxation between two leads, in our DFT code (148 atoms): 854 s on 32 vCPUs (Intel Xeon).", "r²SCAN transmission in our DFT code (228 atoms): 261 s on one H100.", "PBEsol transmission in our DFT code (228 atoms): 219 s on one H100.", "LAK transmission in our DFT code (228 atoms): 323 s on one H100.", "transmission in our DFT code, with no result as it ran out of memory, 3 runs: 41 to 59 s each on one H100.", "PBEsol+SOC transmission in our DFT code, in which at least one calculation stopped for want of memory, 3 runs: 3 to 4 s each on 32 vCPUs (AMD EPYC)."]}